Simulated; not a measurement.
{"subject": "Diffusion of one Ru adatom on two layers of pseudomorphic Cu on Ru(0001)", "series": ["Adatoms on two layers of pseudomorphic Cu on Ru(0001), in which the adatom changes", "Ru adatoms on Ru(0001), with a pseudomorphic cap beneath them, in which the cap changes"], "substrate": "The cell has Cu₃₂Ru₄₈ and one adatom, in 10.79 × 10.79 Å at 60°, and is 24.0 Å high. It was cut from the hcp crystal (a = 2.697 Å in r²SCAN+rVV10, and r²SCAN+rVV10's c/a of 1.577), with close-packed rows along x, and its lowest 32 atoms are held. The added element's arrangement is a chosen model, begun on the sites that continue the metal's own stacking, and wasn't compared with others, such as mixed, clustered or misfitted ones. The clean slab was relaxed in each semilocal method, also from one random shake, which found nothing lower by over 0.02 eV. No other reconstruction was tried, whatever the real face does.", "method": {"r²SCAN+rVV10": "Plane-wave PAW in the DFT code, with a cutoff of 450 eV (the middle of a smooth one), 3 × 3 k-points centred on Γ, Gaussian smearing of 0.15 eV extrapolated to zero, and a dipole correction. Spin is collinear, with a free moment. Each site and saddle is converged to 0.03 eV/Å on DFT's own forces, and each saddle's DFT curvature along its path is negative or nearly zero, unless a doubt says otherwise. Forces had an SCF tolerance of 1e-6 eV an atom, which is looser than the default. Each energy had the default, and the program's search for lower electronic states.", "PBEsol": "Converged in the same way at its own lattice constant (-0.2%), with a cutoff of 420 eV. Its points began at r²SCAN+rVV10's, and it had no search of its own for other sites or paths.", "RPBE": "Converged in the same way at its own lattice constant (+1.4%), with a cutoff of 420 eV. Its points began at r²SCAN+rVV10's, and it had no search of its own for other sites or paths.", "search": "The learned potential PET-MAD-S v1.6.0, corrected to this case's 23 r²SCAN+rVV10 points, proposed the structures. From 6 unlike places it found 2 sites and traced 2 paths between sites, and 2 exchanges with one surface atom, of which DFT followed the lowest if it came within about 0.6 eV of the hops. Every energy here is DFT's, but which sites a saddle joins, and the stability of each point in other directions, rest on that corrected potential.", "left_out": "The energies have no zero-point or thermal part, and no spin–orbit coupling. The cell is neutral, and the surface has no defects but those named."}, "known_errors": ["No measurement on a strained, capped, alloyed or partly covered metal was compared. Against 87 measured barriers on flat faces, mostly of metals, r²SCAN+rVV10's median error is 26% (0.08 eV), more often too high than too low, which misses our mark of 20%. Between cases that share an adatom or a substrate and differ by over 0.1 eV, it has the right order in 169 of 186 pairs, with a mean error of 47% of the mean difference. The measurements have errors too, and those of different laboratories sometimes differ severalfold. On the 67 that all three have, the median errors are 25% in r²SCAN+rVV10, 26% in PBEsol and 19% in RPBE.", "Against 26 measured adsorption energies of metal atoms, nearly all on metals, r²SCAN+rVV10's median error is 26% (0.53 eV; always guessing the measured median gives 15%), and it binds too strongly in 21. That misses our mark of 10%.", "A harder search from other starts, begun on another potential, was made for 24 random cases of this sort. It changed none of 31 barriers by over 0.03 eV, and 2 more had a value in only one of the searches. Rearranged structures are only met by chance, and it met one over 0.1 eV below the usual search's lowest in 1 of those cases. In one its lowest site was 1.6 eV (20%) higher.", "In 15 random cases on flat metals, two more layers with a finer k-mesh and more vacuum changed barriers by a mean of 0.01 eV (2% of their mean size) and at most 0.03 eV, and adsorption energies by a mean of 0.04 eV (1% or less of their mean size) and at most 0.14 eV. In 1 case the larger cell gave no barrier. In one more the two cells' lowest sites were unlike structures, 2.8 eV apart.", "In 11 random cases on flat metals, a wider cell changed barriers by a mean of 0.01 eV (3% of their mean size) and at most 0.07 eV, and adsorption energies by a mean of 0.04 eV (1% of their mean size) and at most 0.11 eV. In one more the two cells' lowest sites were unlike structures, 1.1 eV apart."], "meanings": "An adsorption energy is from the clean slab and the free atom, and is negative where the atom binds. A barrier for hopping is the highest saddle on the lowest route that was found from the adatom's lowest site to a copy of it, less that site's energy. A structure counts as rearranged, and not as a site, if an atom of the slab has left its place, or if the adatom lies over 2 Å below where it would touch the slab from above (by covalent radii). In an exchange the adatom takes a surface atom's place, and that atom becomes the adatom. Its barrier also counts from the lowest site.", "doubts": ["Some of these results are doubtful; see the notes after them."], "energies_eV": {"barrier for hopping, in the easiest direction": {"r²SCAN+rVV10": 0.255, "PBEsol": 0.392, "RPBE": 0.085}, "barrier for exchange with a surface atom": {"r²SCAN+rVV10": 0.33, "PBEsol": 0.189, "RPBE": 0.353}, "adsorption energy": {"r²SCAN+rVV10": -3.746, "PBEsol": -4.419, "RPBE": -2.836}, "adsorption energy in the rearranged structure": {"r²SCAN+rVV10": -4.43}}, "agreement_between_methods": ["The barrier for hopping spans 0.307 eV among these 3 methods, or 126% of their mean size.", "The adsorption energy spans 1.583 eV among these 3 methods, or 43% of their mean size.", "Of the easiest hop and exchange, the easiest hop is lower in r²SCAN+rVV10 and RPBE, while exchange is lower in PBEsol.", "They agree on the sign of each energy that more than one of them gives."], "rates_per_second": {"about": "At 25, 100, 250 and 400 °C, for crossing one copy of that saddle from the site that its barrier counts from, by transition-state theory with no tunnelling or recrossing. The prefactors haven't been checked against measurements, and an error of 0.1 eV in a barrier changes a rate 49-fold at 25 °C and 5.6-fold at 400 °C.", "hopping, in the easiest direction": {"prefactor": "6.2e12, 7.8e12, 1.1e13, 1.4e13 (assumed to be kT/h, so these rates may be tenfold off or more)", "note": "The barrier is under 3 kT from 100 °C in RPBE. The motion is then no longer by separate hops, and the rate is only a scale.", "r²SCAN+rVV10": "3.0e8, 2.8e9, 3.8e10, 1.7e11", "PBEsol": "1.5e6, 3.9e7, 1.8e9, 1.6e10", "RPBE": "2.3e11, 5.5e11, 1.7e12, 3.2e12", "fastest_over_slowest": "1.5e5, 1.4e4, 9.1e2, 2.0e2"}, "exchange with a surface atom": {"prefactor": "6.2e12, 7.8e12, 1.1e13, 1.4e13 (assumed to be kT/h, so these rates may be tenfold off or more)", "r²SCAN+rVV10": "1.6e7, 2.7e8, 7.2e9, 4.7e10", "PBEsol": "4.0e9, 2.2e10, 1.6e11, 5.4e11", "RPBE": "6.7e6, 1.3e8, 4.3e9, 3.2e10", "fastest_over_slowest": "5.9e2, 1.6e2, 38, 17"}}, "routes_in_r²SCAN+rVV10": {"barrier for hopping, in the easiest direction": "Routes of this height span the whole plane. On the corrected potential one of them has 1 move, of 2.7 Å, and advances by (2.7, 0.0) Å.", "barrier for exchange with a surface atom": "On the corrected potential the Cu atom that is pushed out ends 2.8 Å from where the adatom was."}, "sites_and_saddles_in_r²SCAN+rVV10": {"lowest site": {"place": "an hcp hollow (above an atom of the second layer)", "nearest_neighbours_A": "3 Cu at 2.35, 1 Cu at 2.68", "height_over_the_clean_slab's_outermost_atom_A": 1.01, "most_displaced_atom_of_the_slab": "Cu, by 0.56 Å", "adatom's_Bader_charge_e": -0.05, "adatom's_Hirshfeld_moment_muB": 2.0, "cell's_moment_muB": 2.12, "change_in_the_work_function_eV": -0.09, "atoms_around_the_adatom_A": "Ru 0.00 0.00 0.00; Cu 0.00 -2.11 -1.04; Cu 1.82 1.06 -1.04; Cu -1.83 1.06 -1.04; Cu 0.00 0.00 -2.68; Cu 2.55 -1.47 -0.96; Cu -2.56 -1.47 -0.96; Cu 0.00 2.96 -0.96; Cu 1.40 -2.36 -2.95; Cu 2.74 -0.03 -2.95; Cu -1.41 -2.36 -2.95; Cu -2.75 -0.03 -2.95; Cu 1.34 2.40 -2.95; Cu -1.35 2.40 -2.95"}, "saddle of the hop": {"energy_over_the_lowest_site_eV": 0.255, "place": "an fcc hollow (above no atom of the second layer)", "nearest_neighbours_A": "2 Cu at 2.40, 1 Cu at 2.41", "height_over_the_clean_slab's_outermost_atom_A": 1.6, "most_displaced_atom_of_the_slab": "Cu, by 0.24 Å", "adatom's_Bader_charge_e": 0.03, "adatom's_Hirshfeld_moment_muB": 2.47, "cell's_moment_muB": 2.77, "change_in_the_work_function_eV": -0.22, "adatom's_rough_share_of_the_motion_along_the_path": 0.44, "atoms_around_the_adatom_A": "Ru 0.00 0.00 0.00; Cu -0.05 1.78 -1.61; Cu 1.52 -0.93 -1.61; Cu -1.57 -0.91 -1.59; Cu 2.59 1.49 -1.54; Cu -2.68 1.51 -1.55; Cu -0.04 -3.08 -1.55; Cu 1.29 0.74 -3.50; Cu -1.37 0.74 -3.50; Cu -0.04 -1.56 -3.50"}, "saddle of the exchange": {"energy_over_the_lowest_site_eV": 0.33, "nearest_neighbours_A": "1 Cu at 2.28, 2 Cu at 2.38, 1 Cu at 2.43", "height_over_the_clean_slab's_outermost_atom_A": 0.39, "most_displaced_atom_of_the_slab": "Cu, by 1.39 Å, with its neighbours 2 Cu at 2.19, 1 Ru at 2.28, 2 Cu at 2.47, 1 Cu at 2.55 Å", "adatom's_Bader_charge_e": -0.1, "adatom's_Hirshfeld_moment_muB": 1.73, "cell's_moment_muB": 2.04, "change_in_the_work_function_eV": 0.12, "adatom's_rough_share_of_the_motion_along_the_path": 0.49, "atoms_around_the_adatom_A": "Ru 0.00 0.00 0.00; Cu 0.00 -2.27 -0.28; Cu 1.70 1.62 -0.38; Cu -1.70 1.62 -0.38; Cu 0.00 0.77 -2.30; Cu 2.67 -0.84 -0.33; Cu -2.68 -0.84 -0.33; Cu 1.33 -1.62 -2.25; Cu -1.34 -1.62 -2.25; Cu 2.74 0.66 -2.32; Cu -2.74 0.66 -2.32; Cu 0.00 3.73 -0.39; Cu 1.87 -3.40 -0.30; Cu -1.88 -3.40 -0.30; Cu 1.34 3.02 -2.33; Cu -1.35 3.02 -2.33"}, "end of the exchange": {"nearest_neighbours_A": "1 Cu at 2.43, 3 Cu at 2.53, 2 Cu at 2.66, 2 Cu at 2.68, 2 Cu at 2.78", "height_over_the_clean_slab's_outermost_atom_A": 0.06, "most_displaced_atom_of_the_slab": "Cu, by 2.45 Å, with its neighbours 2 Cu at 2.37, 1 Ru at 2.43 Å", "place": "in the place of the atom that it pushed out", "adatom's_Bader_charge_e": -0.17, "adatom's_Hirshfeld_moment_muB": 1.3, "cell's_moment_muB": 1.52, "change_in_the_work_function_eV": -0.12, "atoms_around_the_adatom_A": "Ru 0.00 0.00 0.00; Cu -1.47 -0.85 1.73; Cu -0.04 1.56 -2.00; Cu -1.37 -0.79 -1.98; Cu 1.33 -0.81 -2.00; Cu 1.32 2.31 -0.04; Cu 2.66 -0.01 -0.04; Cu -1.37 2.30 -0.02; Cu 1.31 -2.33 -0.02; Cu -1.35 -2.42 -0.03; Cu -2.78 0.04 -0.03; Cu 2.67 1.54 -1.98; Cu -2.72 1.55 -1.98; Cu -0.02 -3.14 -1.98; Ru -0.03 -0.02 -4.11"}}, "clean_surface": {"work_function_eV": {"r²SCAN+rVV10": 4.55, "PBEsol": 4.61, "RPBE": 4.32}, "top_layer's_d_band_centre_from_the_Fermi_level_eV": {"r²SCAN+rVV10": {"Cu": -2.33}}}, "free_atom": {"moment_muB": {"r²SCAN+rVV10": 4.0, "PBEsol": 4.0, "RPBE": 4.0}}, "notes_on_the_results": {"doubts": ["The search met a structure in which the atom has gone beneath the surface, or displaced or reacted with its atoms, and which is 0.68 eV lower in r²SCAN+rVV10. So any barriers are those of a metastable adatom. In r²SCAN+rVV10 that structure is the exchange's end."]}, "run_times": ["r²SCAN+rVV10 relaxation of a bulk metal in the DFT code (2 atoms): 12 s on 8 vCPUs (AMD EPYC).", "r²SCAN+rVV10 relaxation of a clean slab (80 atoms): 425 s on 16 vCPUs (AMD EPYC).", "search for sites and paths on the learned potential PET-MAD-S v1.6.0 (81 atoms): 161 s on 8 vCPUs (AMD EPYC).", "r²SCAN+rVV10 single points that steer the search in the DFT code, 6 runs (81 atoms): 99 to 293 s each on 16 vCPUs (AMD EPYC).", "search for sites and paths on the learned potential PET-MAD-S v1.6.0, corrected to the DFT points so far, 4 runs (81 atoms): 297 to 444 s each on 8 vCPUs (AMD EPYC).", "r²SCAN+rVV10 points that settle a minimum, and its search for lower states, in the DFT code, 3 runs (81 atoms): 801 to 823 s each on 16 vCPUs (AMD EPYC, Intel Xeon).", "r²SCAN+rVV10 points that settle a saddle, and its search for lower states, in the DFT code, 2 runs (81 atoms): 1,014 to 2,184 s each on 16 vCPUs (AMD EPYC, Intel Xeon).", "r²SCAN+rVV10 single point of a clean slab, with the search for lower states, in the DFT code (80 atoms): 428 s on 16 vCPUs (AMD EPYC).", "r²SCAN+rVV10 states of a free atom in the DFT code (1 atoms): 40 s on 8 vCPUs (AMD EPYC).", "PBEsol relaxation of a bulk metal in the DFT code (2 atoms): 8 s on 8 vCPUs (AMD EPYC).", "PBEsol relaxation of a clean slab, 2 runs (80 atoms): 28 to 261 s each on 16 vCPUs (AMD EPYC).", "PBEsol single point of a clean slab, with the search for lower states, in the DFT code (80 atoms): 261 s on 16 vCPUs (AMD EPYC).", "PBEsol states of a free atom in the DFT code (1 atoms): 14 s on 8 vCPUs (AMD EPYC).", "PBEsol points that settle a minimum, and its search for lower states, in the DFT code, 2 runs (81 atoms): 488 to 567 s each on 16 vCPUs (AMD EPYC, Intel Xeon).", "PBEsol points that settle a saddle, and its search for lower states, in the DFT code, 2 runs (81 atoms): 529 to 1,108 s each on 16 vCPUs (AMD EPYC).", "RPBE relaxation of a bulk metal in the DFT code (2 atoms): 8 s on 8 vCPUs (AMD EPYC).", "RPBE relaxation of a clean slab, 2 runs (80 atoms): 28 to 328 s each on 16 vCPUs (AMD EPYC).", "RPBE single point of a clean slab, with the search for lower states, in the DFT code (80 atoms): 250 s on 16 vCPUs (AMD EPYC).", "RPBE states of a free atom in the DFT code (1 atoms): 16 s on 8 vCPUs (AMD EPYC).", "RPBE points that settle a minimum, and its search for lower states, in the DFT code, 2 runs (81 atoms): 517 to 521 s each on 16 vCPUs (AMD EPYC, Intel Xeon).", "RPBE points that settle a saddle, and its search for lower states, in the DFT code, 2 runs (81 atoms): 557 to 745 s each on 16 vCPUs (AMD EPYC)."]}